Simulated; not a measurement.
{"formula": "ZnIrNbO6", "space_group": "P4_2nm", "property": "a calculation that gave no result", "of": {"calculation": "magnetocrystalline anisotropy", "settings": {"functional": "r2SCAN", "self-consistent": false}}, "method": {"name": "magnetocrystalline anisotropy, for the crystal as relaxed in r²SCAN", "program": "dft"}, "notes": ["The remaining notes are on the crystal's structure and ground state.", "The magnetic orders were compared without spin–orbit coupling, which is strong on Ir, and can change which is lowest.", "r²SCAN can choose the wrong magnetic order, or give one to a crystal that really has none."], "caution": "The crystal's structure or ground state is in some doubt; see the notes after the results.", "structure": {"cell": {"a": 4.645, "c": 9.29}, "sites": [["Zn", "2a", 0, 0, 0], ["Ir", "2a", 0, 0, 0.3327], ["Nb", "2a", 0, 0, 0.6648], ["O", "4c", 0.1903, 0.1903, 0.4998], ["O", "4c", 0.1995, 0.1995, 0.1752], ["O", "4c", 0.2097, 0.2097, 0.8238]], "relaxed_in": "r²SCAN", "starting_structure": "a calculated one from the Alexandria database"}, "ground_state": {"method": "r²SCAN", "program": "dft", "energy_above_hull_meV_per_atom": 80, "magnetic_order": "antiferromagnetic"}, "notes_on_the_results": {"notes": ["The anisotropy is not settled, since the spins' response to spin–orbit coupling could not be solved in second variation. Self-consistent runs, which don't need that response, weren't made.", "The remaining notes are on the crystal's structure and ground state.", "The ground state's band edges weren't searched for again with spin–orbit coupling, so its gap with that may be too wide.", "Without a U, the gap in r²SCAN of a compound with moments on an open d shell can be several times too narrow.", "By the formula's charges, its Ir has four 5d electrons, and in an octahedron spin–orbit coupling usually leaves such an ion with no moment (J = 0). So the real crystal may well have no moments on Ir, and no order of them. In our tests K₂OsBr₆ and Ba₂YIrO₆ kept their moments even with the coupling, though both are really non-magnetic (Warzanowski et al., doi:10.1103/PhysRevB.108.125120, 2023; and Hammerath et al., arXiv:1707.06027, 2017)."]}, "run_times": {"this_calculation": ["r²SCAN single point with force-theorem magnetic anisotropy, stopped by an error (36 atoms, 32 k-points, spin-polarised): 74 s on 16 vCPUs (AMD EPYC).", "r²SCAN single point (36 atoms, 32 k-points, spin-polarised): 55 s on 4 vCPUs (AMD EPYC).", "pymatgen, Ewald sums of magnetic dipoles: 1 s on 4 vCPUs (AMD EPYC).", "Together these used 23 vCPU-minutes."]}}